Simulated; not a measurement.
{"formula": "CaHfV2O8", "space_group": "I-4m2", "property": "lattice thermal conductivity", "of": {"temperature_K": 300}, "method": {"name": "the phonons' Boltzmann equation with three-phonon, four-phonon and isotope scattering, and wave-like tunnelling between branches, on forces from r²SCAN", "program": "The DFT code, phono3py 4.13 and FourPhonon 1.3, with our own scripts for the force constants", "known_error": "In our test of r²SCAN near 300 K on 44 crystals that are bonded in three dimensions, it lay typically 13% above single crystals' measured values and 50% above polycrystals', and one in ten was off by a factor of 2."}, "notes": ["The crystal is taken as perfectly ordered, and any mixing of its elements on one kind of site, as in a solid solution, would usually lower the conductivity, and greatly if their masses differ widely.", "The conductivity is a mean over directions, for the perfect lattice as it is at 0 K, whether or not that survives to this temperature.", "The force constants were fitted to the forces in 118 randomly displaced supercells, with Born charges found by perturbation theory with r²SCAN.", "The strongest bonds set the cubic forces' share, which says little of a loosely held atom.", "The carriers' medians are weighted by the heat that each mode carries, and that of the free path needn't be the product of the other two. These medians follow whichever modes still carry the heat, so more scattering can raise them.", "Branches are counted from the lowest at each wavevector.", "The phonons' mesh has 686 wavevectors, and a listed mode's share of the heat is that of all its equivalent wavevectors together. The modes nearest Γ also stand for the longer waves that the mesh misses, so their shares, and those of the lowest frequencies, depend on the mesh.", "Tunnelling between branches is in the conductivity, and is left out of the shares of the heat and of the medians.", "An element's sites are numbered in the order in which the structure lists them.", "Wavevectors q are in the reciprocal axes of the conventional cell.", "The values leave out spin–orbit coupling.", "The remaining notes are on the crystal's structure and ground state.", "In our tests on thirteen oxides of pentavalent V, the gap in r²SCAN was from 13% narrower than the measured one to 30% wider, and more often wider."], "structure": {"cell": {"a": 6.985, "c": 6.128}, "sites": [["Ca", "2a", 0, 0, 0], ["Hf", "2c", 0, 0.5, 0.25], ["V", "2b", 0, 0, 0.5], ["V", "2d", 0, 0.5, 0.75], ["O", "8i", 0.1978, 0, 0.6646], ["O", "8i", 0.3219, 0, 0.06]], "relaxed_in": "r²SCAN", "starting_structure": "a calculated one from the Alexandria database"}, "values": {"conductivity_W_per_m_K": 4.6, "conductivity_by_axis_W_per_m_K": {"a": 4.4, "b": 4.4, "c": 5.0}, "isotopically_pure_conductivity_W_per_m_K": 4.6, "conductivity_in_100_nm_grains_W_per_m_K": 3.7, "conductivity_by_axis_within_one_100_nm_grain_W_per_m_K": {"a": 3.5, "b": 3.5, "c": 4.1}, "frequency_below_which_heat_is_carried_in_100_nm_grains_cm-1": {"50%": 79, "90%": 285}, "percent_of_heat_by_the_lowest_three_branches_in_100_nm_grains": 68, "lattice_thermal_diffusivity_mm2_per_s": 1.9, "isochoric_heat_capacity_MJ_per_m3_K": 2.44, "heat_carriers": {"median_free_path_nm": 19, "median_speed_km_per_s": 3.0, "median_lifetime_ps": 5.0, "percent_of_heat_capacity_that_carries_half_the_heat": 1.3}, "frequency_below_which_heat_is_carried_cm-1": {"50%": 72, "90%": 260}, "percent_of_heat_by_frequency_cm-1": {"0 to 50": 28, "50 to 100": 42, "100 to 150": 10, "150 to 200": 5, "200 to 250": 3, "250 to 300": 4, "300 to 350": 2, "over 350": 5}, "percent_of_heat_by_branch": {"1": 33, "2": 24, "3": 19, "4": 3, "5": 2, "6": 2, "7 to 36": 19}, "modes_that_carry_the_most_heat": [{"branch": 1, "at": "q = (1/7, 0, 0)", "equivalent_wavevectors": 4, "frequency_cm-1": 15, "speed_km_per_s": 2.1, "lifetime_ps": 190, "percent_of_heat": 5.7}, {"branch": 3, "at": "q = (1/7, 0, 1/7)", "equivalent_wavevectors": 8, "frequency_cm-1": 73, "speed_km_per_s": 6.9, "lifetime_ps": 6.4, "percent_of_heat": 3.9}, {"branch": 3, "at": "q = (1/7, 0, 0)", "equivalent_wavevectors": 4, "frequency_cm-1": 49, "speed_km_per_s": 6.8, "lifetime_ps": 11, "percent_of_heat": 3.4}, {"branch": 1, "at": "q = (1/7, 0, 1/7)", "equivalent_wavevectors": 8, "frequency_cm-1": 28, "speed_km_per_s": 2.8, "lifetime_ps": 26, "percent_of_heat": 2.6}, {"branch": 2, "at": "q = (1/7, 0, 0)", "equivalent_wavevectors": 4, "frequency_cm-1": 22, "speed_km_per_s": 3.1, "lifetime_ps": 37, "percent_of_heat": 2.5}, {"branch": 2, "at": "q = (1/7, 0, 1/7)", "equivalent_wavevectors": 8, "frequency_cm-1": 46, "speed_km_per_s": 4.5, "lifetime_ps": 9.5, "percent_of_heat": 2.5}, {"branch": 3, "at": "q = (1/7, 1/7, 1/7)", "equivalent_wavevectors": 8, "frequency_cm-1": 79, "speed_km_per_s": 6.2, "lifetime_ps": 5.5, "percent_of_heat": 2.4}, {"branch": 3, "at": "q = (0, 0, 1/7)", "equivalent_wavevectors": 2, "frequency_cm-1": 65, "speed_km_per_s": 8.0, "lifetime_ps": 8.3, "percent_of_heat": 2.2}], "heat_capacity_weighted_anharmonic_linewidth_percent_of_frequency": 3.0, "cubic_forces_at_classical_thermal_displacements_percent_of_harmonic": 14, "four_phonon_percent_of_heat_carrying_phonons_scattering": 7, "tunnelling_percent_of_conductivity": 13}, "ground_state": {"method": "r²SCAN", "program": "dft", "energy_above_hull_meV_per_atom": 5, "magnetic_order": "none"}, "notes_on_the_results": {"notes": ["The conductivity would be 8% higher without four-phonon scattering, and unchanged in the relaxation-time approximation.", "Our own correction for the longest sound waves, which phono3py's mesh samples poorly, gives 11% of the conductivity.", "The grains' walls are taken to scatter every phonon. The conductivity in grains includes 0.58 W/(m K) of tunnelling, which was calculated again with the walls' scattering added to the modes' widths. The values by axis within one grain include tunnelling.", "Tunnelling isn't calculated again for the mean values without four-phonon scattering and with one isotope of each element, but is held at 0.58 W/(m K).", "By the fitted force constants, the lowest optical mode at Γ is 90 cm⁻¹, moving the atoms mostly perpendicular to c, with 100% of its kinetic energy on O (61% on O2 and 39% on O1); and the lowest mode of the waves that double the cell, at the zone-boundary point q = (0, 0, 1), is 60 cm⁻¹, moving the atoms mostly perpendicular to c, with 47% of its kinetic energy on Hf, 23% on O (15% on O2) and 22% on V (13% on V2). A mode can be low because its atoms are heavy, so these shares needn't show which atom is held most loosely.", "A separate calculation of its harmonic spectrum, by frozen waves, found no imaginary mode at its own wavevectors."]}, "run_times": {"this_property": ["Drawing of randomly displaced supercells: 2 s on 4 vCPUs (AMD EPYC).", "r²SCAN single point, 62 runs: from 8 s (48 atoms, 4 k-points) to 32 s (48 atoms, 2×2×2 k-mesh) on 4 vCPUs, summing to 19 min.", "r²SCAN single point, 60 runs: from 7 s (60 atoms, 6 k-points) to 17 s (60 atoms, 9 k-points) on 16 vCPUs (AMD EPYC), summing to 11 min.", "r²SCAN DFPT permittivity and Born charges with their ground state (12 atoms, 5×5×5 k-mesh, further k-points of its own for the field's response): 9 s on 16 vCPUs (AMD EPYC).", "phono3py and FourPhonon, phonon Boltzmann transport with three-phonon scattering and randomly sampled four-phonon processes, after a fit of force constants to given forces (12 atoms, 686 three-phonon q-points): 8.3 min on 16 vCPUs (AMD EPYC).", "Together these used 6.4 vCPU-hours."]}}